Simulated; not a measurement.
{"formula": "Mg3Cd2O4(OH)2", "space_group": "P-3m1", "property": "relaxed structure and formation energy", "method": {"name": "r²SCAN+rVV10", "program": "dft", "known_error": "On layered crystals in our tests, it missed measured formation enthalpies by 0.08 eV per atom and volumes by 1.9% on average. Its competing phases and elements may have used any of our builds. Put on one zero, their energies agreed within 0.13 meV per atom in nine of ten, but about one magnetic run in fifty ended in another state."}, "notes": ["A learned potential took the relaxation's first steps, and DFT finished it. No distortion of lower symmetry was looked for, except any that an order of spins or orbitals brings, so the crystal may be unstable against one.", "The hull is built from a list of measured and predicted phases of these elements, in the same method. Most of those were relaxed by a learned potential and then loosely by DFT, which in a few left the potential's cell as it was.", "A label such as Mg1 counts that element's sites, in the structure's order.", "The formation energy is relative to hcp Mg, hcp Cd, O₂ molecules and H₂ molecules.", "Our list of phases has no other structure of this formula, so none was compared.", "The gap in r²SCAN+rVV10 is typically 20 to 30% too narrow, by our tests."], "values": {"formation_energy_eV_per_atom": -2.025, "energy_above_hull_meV_per_atom": 45, "cohesive_energy_eV_per_atom": 4.32, "band_gap_eV": 2.54, "gap_is_direct": true, "least_direct_gap_eV": 2.54, "density_g_per_cm3": 5.07, "volume_Å3_per_atom": 9.97, "magnetic_order": "none", "dimensions_of_bonding": 2, "is_polar": false, "nearest_neighbours_Å": {"O–H": 0.96, "Mg–O": 2.08, "Cd–O": 2.33}, "neighbours": {"Mg1": "6 O at 2.14 Å [MgO₆ octahedron, angles 86 to 94°]", "Mg2": "6 O (3 at 2.08 and 3 at 2.14 Å) [MgO₆ octahedron, angles 84 to 98°]", "Cd": "6 O at 2.33 Å and 6 Cd at 3.13 Å [CdO₆ octahedron, angles 84 to 96°]", "O1 and O2": "3 Mg at 2.14 Å and 3 Cd at 2.33 Å", "O3": "1 H at 0.96 Å and 3 Mg at 2.08 Å", "H": "1 O at 0.96 Å, facing 3 O at 2.56 Å (O–H···O 135°)"}, "shortest_distances_of_other_pairs_Å": {"Mg–Mg": 3.13, "Mg–Cd": 3.18}, "lowest_mixture_of_other_formulas": [{"formula": "Mg(OH)2", "space_group": "P-3m1", "share_of_atoms": 0.385, "formation_energy_eV_per_atom": -1.908, "structure_is_from": "the Materials Project"}, {"formula": "CdO", "space_group": "Fm-3m", "share_of_atoms": 0.308, "formation_energy_eV_per_atom": -1.313, "structure_is_from": "the Materials Project"}, {"formula": "MgO", "space_group": "Fm-3m", "share_of_atoms": 0.308, "formation_energy_eV_per_atom": -3.026, "structure_is_from": "the Materials Project"}], "energy_above_that_mixture_meV_per_atom": 45}, "structure": {"cell": {"a": 3.126, "c": 15.317}, "sites": [["Mg", "1a", 0, 0, 0], ["Mg", "2d", "1/3", "2/3", 0.3421], ["Cd", "2d", "1/3", "2/3", 0.8293], ["O", "2c", 0, 0, 0.2669], ["O", "2d", "1/3", "2/3", 0.0746], ["O", "2d", "1/3", "2/3", 0.5906], ["H", "2d", "1/3", "2/3", 0.5279]], "relaxed_in": "r²SCAN+rVV10", "before_relaxation": {"source": "a calculated one, made by putting other elements into a structure from the Materials Project or the Crystallography Open Database and relaxing it with the learned potential PET-OMat", "space_group": "P-3m1", "cell": {"a": 3.181, "c": 15.763}, "sites": [["Mg", "1a", 0, 0, 0], ["Mg", "2d", "1/3", "2/3", 0.3371], ["Cd", "2d", "1/3", "2/3", 0.8316], ["O", "2c", 0, 0, 0.2638], ["O", "2d", "1/3", "2/3", 0.073], ["O", "2d", "1/3", "2/3", 0.5972], ["H", "2d", "1/3", "2/3", 0.5357]]}}, "notes_on_the_results": {"notes": ["Through its 6 O, Mg1 shares edges with 6 Mg and 6 Cd, and corners with 6 Cd. Through its 6 O, Mg2 shares edges with 6 Mg and 3 Cd, and corners with 3 Cd. Through its 6 O, Cd shares edges with 6 Mg and 6 Cd, and corners with 6 Mg.", "The strongest bonds, judged by their lengths, form layers, and the shortest contact between those is H–H at 2.00 Å. Between atoms other than H it is O–O at 3.31 Å.", "No moments survive from a start with parallel spins.", "The band gap is direct, at Γ."]}, "run_times": {"relaxation_and_ground_state": ["r²SCAN+rVV10 single point (13 atoms, 144 k-points, spin-polarised): 12 s on 4 vCPUs (AMD EPYC).", "r²SCAN+rVV10 relaxation (13 atoms, 144 k-points, 13 steps): 13 s on 16 vCPUs (AMD EPYC).", "r²SCAN+rVV10 relaxation (13 atoms, 288 k-points, 2 steps): 9 s on 4 vCPUs (Intel Xeon 6975P-C).", "r²SCAN+rVV10 single point with band energies, 2 runs (13 atoms, 144 k-points): 10 s (bands at 8 k-points) and 21 s (bands at 71 k-points) on 4 vCPUs (Intel Xeon).", "Together these used 6.9 vCPU-minutes."]}}